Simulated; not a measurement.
{"fragment": "cyclo[C(CC)CCCHCHCH]", "formula": "C8H3", "face": "Ru(10-15)", "about": "Part of a network of reactions for the thermal atomic layer deposition of Ru on itself. The slab was cut from the crystal at rev-vdW-DF2's lattice (a = 2.711, c = 4.276 Å), and is 7.2 Å thick, with its lowest 50% of atoms held. It has narrow (0001) terraces, between steps of both close-packed sorts. In rev-vdW-DF2's tests of this slab with Cl, CO and an adatom, a finer k-mesh than the energies' moved an energy of adsorption by up to 0.01 eV (0.6%), a wider cell (where the site was the same) by 0.01 eV (0.6%), and more held layers by 0.13 eV (7.0%), where the percentages are of those energies' mean size.", "method": "Plane-wave PAW DFT. rev-vdW-DF2 made the structures and vibrations, from starts that learned potentials proposed, and r²SCAN+rVV10, optB88-vdW and RPBE are single points on those structures. optB88-vdW is close kin to rev-vdW-DF2, so their agreement shows little, and RPBE has no dispersion, so it binds large fragments too weakly. A star marks what is adsorbed. Each fragment is alone in its cell on a clean face, where a film that grows is crowded and rough. Energies are electronic, with no zero-point energy unless they say so. The slab is Ru80, with its lowest 40 atoms held, in a cell of 1.35 nm² by 25 Å, with a dipole correction. Its k-mesh is 2×2 shifted for structures and 3×3 for energies, which are extrapolated from a Gaussian smearing of 0.2 eV. Each energy had a search for lower electronic states. rev-vdW-DF2's also tested for a magnet, and the other methods have spin only where it found one. Free molecules and solids were relaxed in rev-vdW-DF2 too, in cells and meshes of their own, and each method has one cutoff for them and the slab. Atoms count as bonded within 1.22 times the sum of their covalent radii plus 0.1 Å, and hollows of different stacking aren't told apart. Wavenumbers are with the slab held still, so by the reduced mass the stretch of a bond to one of its atoms is too low, by up to about half where that atom is much the lighter.", "search": "The learned potential PET-MAD relaxed 112 starts, which were made by docking it at random sites. It then tried 96 changes to the lowest. Another learned potential relaxed 144 more starts. DFT relaxed 5 of the proposed structures.", "known_errors": ["Against 9 binding energies of H, O and small molecules on Ru, Rh and Ir, derived from measurements, the mean absolute error was 0.33 eV (29% of the mean size) in rev-vdW-DF2, 0.49 (43%) in r²SCAN+rVV10, 0.33 (29%) in optB88-vdW and 0.29 (25%) in RPBE. In rev-vdW-DF2, all of them were too strong. RPBE's error is mostly that of NH₃ and two alkanes, which it binds too weakly or not at all. In rev-vdW-DF2, 7 differences between them of over 0.2 eV (0.61 on average) were 25% off, and 100% had the right sign. So rev-vdW-DF2 missed our pass mark (0.2 eV and 25%, with differences under 50% off and 85% right in sign). Trends between faces are barely tested. No measured case had a halogen, a precursor or a large ligand, or was on Mo or a compound.", "A random 75 early fragments were searched again, about three times as hard and from another seed. In rev-vdW-DF2 that found a state over 0.1 eV lower (3% of a mean formation energy) in 6 of them, by at most 0.8 eV. The larger ones among them had had about 50 to 65 starts on PET-MAD, where later ones have 112."], "first_starts_that_became_something_else_on_PET-MAD": {"cyclo[C(CC)CCCHCCH]* + H*": 1, "cyclo[CCCCH(CC)CHCH]*": 1, "cyclo[C(C)CCCH(CHC)CH]*": 1}, "formation_energy_eV": {"reaction": "8 CH4(g) → cyclo[C(CC)CCCHCHCH]* + 14.5 H2(g)", "rev-vdW-DF2": 7.7, "r²SCAN+rVV10": 8.68, "optB88-vdW": 7.98, "RPBE": 10.7, "range": "3.00 eV, 34% of their mean size (0.98 eV without RPBE)", "signs": "agree"}, "in_rev-vdW-DF2": {"bonded": "C to 3 Ru; C to 2 Ru (×3); C to 1 Ru (×4)", "bonds_to_the_slab_Å": {"C1–Ru(s)": [2.01, 2.04, 2.13], "C2–Ru(s)": [2.05, 2.27], "C3–Ru(s)": [2.49], "C4–Ru(s)": [2.04, 2.24], "C5–Ru(s)": [2.15, 2.16], "C6–Ru(s)": [2.4], "C8–Ru(s)": [2.22], "C10–Ru(s)": [2.48]}, "own_bonds_Å": {"C1–C2": 1.4, "C2–C3": 1.46, "C3–C4": 1.47, "C4–C5": 1.43, "C5–C6": 1.47, "C6–C8": 1.44, "C3–C10": 1.44, "C8–C10": 1.43}, "bader_charge_e": -1.49, "bader_charges_e": {"C1": -0.46, "C2": -0.3, "C3": -0.01, "C4": -0.28, "C5": -0.26, "C6": -0.12, "C8": -0.11, "C10": -0.12}, "work_function_eV": {"clean": 4.87, "with_it": 4.52}, "d_band_centre_of_the_bonded_atoms_when_clean_eV": -1.48, "largest_move_of_a_slab_atom_Å": 0.18, "wavenumbers_cm-1": "141 201 242 276 284 310 430 452 454 467 499 535 580 613 639 737 765 794 853 926 966 989 1074 1101 1198 1243 1286 1312 1386 1394 2921 3060 3083", "poses_and_their_eV_above_it_on_the_structures_mesh": [["C to 3 Ru; C to 2 Ru (×3); C to 1 Ru (×4)", 0.0], ["C to 3 Ru; C to 2 Ru (×3); C to 1 Ru (×4)", 0.11], ["C to 3 Ru; C to 2 Ru (×3); C to 1 Ru (×4)", 0.17], ["C to 4 Ru; C to 2 Ru (×3); C to 3 Ru; C to 1 Ru (×2)", 0.34], ["C to 3 Ru; C to 2 Ru (×3); C to 1 Ru (×4)", 0.36]], "structure_Å": "C1 0.00 0.00 0.01; C2 0.77 1.00 0.62; C3 0.48 2.36 1.07; C4 -0.61 3.15 0.47; C5 -0.64 4.58 0.55; C6 0.44 5.25 1.27; H7 0.32 6.32 1.54; C8 1.41 4.48 2.00; H9 2.04 4.96 2.74; C10 1.46 3.05 1.85; H11 2.16 2.48 2.46; Ru(s) 0.25 1.44 -1.54; Ru(s) 0.55 -1.30 -1.46; Ru(s) -1.89 -0.19 -0.64; Ru(s) 2.57 1.66 -0.10; Ru(s) -0.06 4.12 -1.48; Ru(s) -2.18 2.54 -0.69; Ru(s) -2.32 5.24 -0.61; Ru(s) 2.28 4.44 -0.04"}, "run_times": ["a search for a fragment's poses with the learned potential PET-MAD (91 atoms): 1,145 s on 16 vCPUs (Intel Xeon).", "relaxations with a learned potential, and not DFT (91 atoms): 25 s on one shared H100.", "rev-vdW-DF2 relaxation of a slab, 6 runs (80 to 91 atoms): 45 to 528 s each on 16 vCPUs (AMD EPYC, Intel Xeon).", "rev-vdW-DF2 single point on a slab, with a search for lower electronic states, 3 runs (80 to 91 atoms): 31 to 407 s each on 16 vCPUs (AMD EPYC).", "r²SCAN+rVV10 single point on a slab, with a search for lower electronic states, 2 runs (80 to 91 atoms): 170 to 240 s each on 16 vCPUs (AMD EPYC).", "optB88-vdW single point on a slab, with a search for lower electronic states, 2 runs (80 to 91 atoms): 45 to 172 s each on 16 vCPUs (AMD EPYC, Intel Xeon).", "RPBE single point on a slab, with a search for lower electronic states, 2 runs (80 to 91 atoms): 39 to 134 s each on 16 vCPUs (AMD EPYC, Intel Xeon).", "rev-vdW-DF2 force constants of an adsorbate by finite differences in the DFT code, 2 runs (91 atoms): 599 to 1,820 s each on 16 vCPUs (AMD EPYC, Intel Xeon)."]}